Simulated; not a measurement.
{"formula": "Ba2CaAs2", "space_group": "P2_1/c", "property": "refractive index and optical absorption", "method": {"name": "r²SCAN+rVV10 by independent particles, moved to HSE06's gap, without excitons, local fields, phonons or spin–orbit coupling", "program": "dft", "known_error": "In our tests on 54 crystals with direct gaps over 1.2 eV, it missed the refractive index measured below the gap by 3% on average, while Abbe numbers were about a quarter too high, and absorption near the edge was often only half the measured."}, "notes": ["The onsets share the error of HSE06's gap. In our tests on 150 semiconductors to which it gave 1 to 4 eV, HSE06 missed the measured gap by 0.3 eV on average, and was up to about 1 eV too narrow in ionic ones.", "Coordinates of k are in the reciprocal axes of the conventional cell.", "The remaining notes are on the crystal's structure and ground state.", "The gap in r²SCAN+rVV10 is typically 20 to 30% too narrow, by our tests."], "structure": {"cell": {"a": 10.068, "b": 8.456, "c": 8.332, "beta": 97.47}, "sites": [["Ba", "4e", 0.0739, 0.2269, 0.0325], ["Ba", "4e", 0.3236, 0.6628, 0.9488], ["Ca", "4e", 0.376, 0.0947, 0.8499], ["As", "4e", 0.127, 0.563, 0.2397], ["As", "4e", 0.4034, 0.1077, 0.2012]], "relaxed_in": "r²SCAN+rVV10", "starting_structure": "a calculated one from the Alexandria database"}, "values": {"refractive_index_at_long_wavelengths": 2.68, "electronic_permittivity": 7.17, "refractive_index_at_589_nm": 3.24, "refractive_index_at_589_nm_by_polarisation": {"nearly perpendicular to the ab plane": 3.14, "at 6° from a": 3.29, "along b": 3.29}, "birefringence_at_long_wavelengths": 0.074, "birefringence_at_589_nm": 0.146, "abbe_number": null, "onset_of_direct_absorption_at_1_per_μm_eV": 2.2, "onset_above_band_gap_eV": 0.1, "onset_of_direct_absorption_at_10_per_μm_eV": 2.39, "direct_absorption_at_589_nm_per_μm": 0, "efficiency_of_an_ideal_solar_cell_0.5_μm_thick_by_direct_absorption_percent": 18.0}, "ground_state": {"method": "r²SCAN+rVV10", "program": "dft", "energy_above_hull_meV_per_atom": 4, "magnetic_order": "none"}, "notes_on_the_results": {"notes": ["Every transition is moved up by 0.36 eV, which makes the least direct gap 2.11 eV, as in HSE06. That is also its band gap, to within 0.02 eV.", "The transition across r²SCAN+rVV10's least direct gap, at a point near k = (0, 0.12, 0), is weak: its Kane energy 2|p|²/m is 0.04 eV, as a mean over polarisations. The first transition at that point whose mean Kane energy is 1 eV or more lies 0.58 eV higher.", "Some polarisation reaches 1 per μm at 2.14 eV, and at 2.33 eV all of them do, a spread of 0.19 eV. The first polarisation lies along b and the last at 4° from c, 90° apart.", "Up to 9 eV, the mean ε₂, smoothed, has a peak of 10 at 3.7 eV.", "The mean index rises by 0.5470 from 656 to 486 nm, for an Abbe number of 4.1, which doesn't count, since the crystal absorbs at or near those wavelengths.", "Sunlight (AM1.5G) offers 12.6 mA/cm² above the band gap of 2.09 eV, of which a film 500 nm thick on a mirror, with no reflection at its front, absorbs 10.9. With only the radiative loss of a perfect absorber with that gap, a film's efficiency would be 18.0%."]}, "run_times": {"this_property": ["HSE06 single point with band energies (20 atoms, 18 k-points, bands at 8 k-points): 51 s on 32 vCPUs (AMD EPYC).", "r²SCAN+rVV10 single point with independent-particle optics, 2 runs (20 atoms, 30 k-points): 31 s (1 k-point for the optics, 101 empty bands) and 25 min (180 empty bands) on 16 vCPUs (AMD EPYC).", "Together these used 7.4 vCPU-hours."]}}